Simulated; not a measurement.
{"material": "amorphous SiO₂/largely crystalline HfO₂ with an oxide layer of Ta", "family": "dipole layers between amorphous silica and largely crystalline hafnia", "design": {"dopant": "Ta", "codopant": null, "share": 50}, "added_cations_1e14_per_cm2": {"Ta": 7.26}, "method": "Learned potentials made this structure. NEP89 quenched the two films, and PET-MAD relaxed them, and then, with every mass set to 25 u, melted the middle of the stack at 5000 K, held it at 3200 K for 4.5 ps, cooled it to 1400 K in 9 ps and then to 100 K, and relaxed it. r²SCAN at 500 eV (PAW, Γ point, dipole correction) then relaxed it for up to 12 steps, towards 0.12 eV/Å. Atoms tagged 0 stayed where the potentials put them, and those tagged 2 moved as one body. The undoped stacks' and crystalline oxides' values were calculated beforehand in the DFT code, with the same PAW files. A threshold shift is the vacuum step of a blank, which is the same stack with a layer of HfO₂, less this stack's.", "check_against_measurements": "This method missed its check: for six elements, differences between mean shifts were 0.32 V off, where 0.25 was allowed and predicting no change gives 0.44. That supports a large change's direction, and not its size. The other quantities are unchecked.", "limits": "There is no silicon channel, gate metal or fixed charge, and the layer was put at the interface by hand. The potentials have no explicit long-range electrostatics. PET-MAD's energies favour large dipoles more than r²SCAN's do, so it probably exaggerates differences between layers. The slab's free faces can set its gap. The melt's height is fixed by an assumed volume for each oxide, which the added thickness mostly repeats.", "note": "This is one small glass. Its step scatters from glass to glass by 0.6 to 1.2 V, depending on the layer, so only the mean of many is a prediction. A state's shares are as the DFT code divides it among the atoms, and another division would give other shares.", "zero_of_the_shifts": "The blank only adds HfO₂ to HfO₂, which should shift nothing, yet its vacuum step lies 0.26 ± 0.05 V from that of the stack with no layer, for an unknown cause. So the zero of these shifts is unsure by about that much, and those from the blank were mostly more negative than the measured ones. This layer's mean shift is negative from the blank and positive from the stack with no layer, so the calculation doesn't show which way it moves a threshold.", "threshold_shift_of_all_cells_V": {"mean": -0.119, "standard_error": 0.067, "cells": 127, "mean_from_the_stack_with_no_layer": 0.142}, "r2SCAN": {"vacuum_step_hafnia_less_silica_eV": -1.732, "slab_gap_eV": 4.098, "highest_filled_state_shares": {"Si": 0.03, "O": 0.97, "Hf": 0.0, "Ta": 0.01}, "lowest_empty_state_shares": {"Si": 0.02, "O": 0.36, "Hf": 0.05, "Ta": 0.57}, "threshold_shift_V": -0.12, "largest_force_left_eV_per_angstrom": 0.094, "dopants": {"Ta": {"effective_coordination_number": 5.01, "oxygen_bond_angstrom": 1.933, "share_of_its_oxygens_on_Si": 0.53, "share_of_its_oxygens_on_Hf": 0.39}}, "Si_O_Si_bridges": 38, "oxygens_on_one_Si": 20, "O_O_bonds": 0}, "structure_from_the_learned_potentials": {"cell_angstrom": [10.5, 10.5, 30.0], "elements": "Si Si Si O O O O O Si O O O O O O O O O Si O Si O O O Si O O O O O Si O Si O O Si Si O Si Si Si O O O Si O O O Si O O Si O Si Si O O O O O O O O Si O O O Si Si O Si Si Hf O O Hf Hf O Hf O O O O O O Hf O Hf O Hf Hf O O Hf Hf O O O O Hf O O Hf O O O O Hf Hf Hf O Hf O O O O O Hf O O O O O Hf O Hf Hf O Hf O O O Hf O Hf O O O O O Hf O O O O O Ta Ta Ta O O O Ta Ta O O O Ta O Ta O O O O O O O O O O O Ta", "tags": "1010001100100101101101001010101101011000111101100110110100011001010110001221222122211212222212121222111211211122111121211121212211112222212111211111111111111111111111111111", "positions_angstrom": [[4.768, 10.149, 11.396], [5.356, 6.507, 6.036], [5.5, 1.648, 9.361], [4.18, 5.397, 5.875], [1.628, 4.806, 5.804], [1.114, 8.47, 7.97], [5.696, 0.235, 10.185], [2.967, 3.086, 12.237], [8.049, 5.33, 6.248], [6.78, 2.412, 8.701], [8.354, 1.438, 12.482], [6.089, 2.103, 6.184], [2.906, 4.525, 8.1], [10.35, 3.256, 12.238], [0.042, 10.028, 6.172], [6.729, 4.793, 10.954], [2.539, 4.992, 15.721], [6.75, 5.894, 5.443], [3.031, 5.575, 9.343], [5.503, 9.131, 12.468], [1.043, 8.726, 6.378], [5.408, 7.854, 10.027], [2.514, 9.02, 5.819], [9.442, 9.755, 8.504], [0.257, 1.881, 9.617], [4.476, 9.098, 7.722], [3.335, 9.568, 10.925], [7.927, 3.803, 6.756], [1.85, 9.701, 13.162], [8.487, 1.21, 6.953], [8.154, 5.507, 11.39], [0.191, 0.951, 11.025], [0.017, 8.71, 9.128], [8.324, 5.122, 13.026], [3.513, 2.834, 6.162], [9.535, 1.999, 11.562], [7.862, 1.401, 14.041], [0.571, 7.324, 5.718], [4.574, 1.642, 6.536], [4.758, 7.742, 8.556], [4.435, 2.492, 11.958], [9.229, 2.453, 9.998], [4.807, 2.66, 10.406], [4.444, 0.934, 12.351], [0.358, 5.767, 6.157], [1.421, 2.915, 9.945], [0.81, 9.118, 10.481], [5.62, 6.753, 7.619], [9.351, 6.058, 8.682], [1.732, 5.41, 10.302], [9.118, 5.191, 10.099], [4.083, 9.208, 6.142], [4.267, 5.411, 10.415], [1.437, 6.787, 13.293], [9.804, 0.37, 7.376], [9.632, 7.44, 9.423], [4.896, 7.964, 5.417], [0.142, 5.61, 7.778], [4.504, 1.344, 8.14], [7.544, 7.017, 11.422], [1.58, 5.214, 13.058], [0.369, 1.413, 8.08], [4.37, 0.25, 5.718], [6.346, 7.209, 16.02], [9.456, 5.36, 5.421], [2.049, 7.483, 11.978], [3.315, 7.041, 8.723], [1.948, 9.078, 11.647], [5.723, 9.543, 14.046], [8.207, 6.273, 7.568], [3.06, 4.377, 6.476], [7.349, 2.369, 7.165], [8.184, 5.075, 20.445], [9.845, 5.217, 24.527], [6.348, 8.024, 24.582], [7.96, 10.404, 20.494], [1.099, 9.175, 24.151], [9.847, 10.467, 24.528], [8.096, 3.925, 24.156], [0.986, 3.588, 18.987], [1.097, 7.706, 22.761], [1.095, 5.181, 22.569], [2.846, 5.218, 24.522], [10.153, 2.324, 17.2], [5.488, 5.937, 13.138], [2.847, 1.342, 23.052], [9.746, 9.696, 17.362], [8.099, 9.174, 24.155], [6.344, 2.775, 24.583], [6.346, 1.338, 23.058], [1.096, 3.926, 24.15], [8.094, 2.454, 22.769], [8.125, 3.648, 18.922], [2.848, 6.592, 23.052], [9.758, 2.385, 19.289], [4.605, 10.431, 22.57], [8.396, 8.766, 19.502], [2.848, 8.028, 24.578], [4.602, 5.182, 22.571], [4.597, 3.925, 24.153], [6.293, 3.918, 20.736], [2.997, 3.804, 20.476], [1.237, 10.13, 20.411], [8.098, 7.704, 22.766], [4.92, 6.523, 16.354], [9.845, 3.774, 20.778], [8.096, 5.178, 22.572], [3.097, 7.833, 18.7], [9.661, 7.691, 18.275], [2.764, 2.341, 19.146], [4.599, 7.706, 22.764], [9.845, 1.339, 23.055], [2.977, 9.073, 20.38], [1.388, 0.231, 15.633], [10.216, 4.708, 15.589], [6.46, 6.453, 20.918], [8.096, 10.429, 22.573], [6.359, 2.597, 19.279], [6.346, 5.216, 24.53], [9.843, 0.814, 20.823], [2.814, 3.189, 17.308], [8.0, 6.426, 18.94], [1.095, 10.431, 22.568], [1.123, 4.55, 17.128], [9.85, 8.027, 24.578], [4.612, 10.322, 20.362], [4.6, 9.175, 24.153], [1.095, 2.454, 22.761], [1.012, 5.168, 20.394], [6.314, 1.178, 20.908], [4.839, 6.67, 19.111], [4.869, 9.025, 18.749], [6.348, 6.589, 23.056], [4.597, 2.456, 22.763], [9.846, 6.59, 23.054], [6.347, 10.465, 24.531], [2.848, 10.468, 24.521], [2.755, 6.335, 20.833], [2.845, 2.778, 24.576], [6.301, 9.126, 20.728], [4.555, 5.107, 20.403], [2.834, 1.016, 20.909], [9.847, 2.777, 24.58], [4.608, 1.386, 18.991], [10.327, 6.995, 13.578], [0.852, 8.482, 19.222], [2.505, 9.248, 15.073], [5.691, 6.363, 11.294], [4.024, 4.834, 16.811], [6.39, 8.299, 14.814], [0.21, 5.898, 18.433], [9.05, 0.764, 14.949], [10.235, 0.634, 16.391], [9.269, 6.065, 14.848], [5.283, 4.071, 15.508], [6.611, 0.386, 14.169], [7.971, 1.196, 18.961], [1.494, 4.002, 11.576], [4.265, 9.777, 14.748], [6.382, 4.401, 14.057], [1.166, 0.997, 18.954], [2.729, 5.794, 18.09], [5.499, 3.245, 12.894], [7.562, 2.913, 14.514], [9.884, 6.328, 20.941], [7.286, 5.958, 15.331], [6.885, 7.913, 17.355], [5.016, 4.05, 18.489], [9.497, 7.232, 16.246], [2.677, 8.677, 16.892], [2.175, 7.452, 14.582], [6.475, 7.742, 19.323]]}, "structure_after_r2SCAN": {"cell_angstrom": [10.5, 10.5, 30.0], "elements": "Si Si Si O O O O O Si O O O O O O O O O Si O Si O O O Si O O O O O Si O Si O O Si Si O Si Si Si O O O Si O O O Si O O Si O Si Si O O O O O O O O Si O O O Si Si O Si Si Hf O O Hf Hf O Hf O O O O O O Hf O Hf O Hf Hf O O Hf Hf O O O O Hf O O Hf O O O O Hf Hf Hf O Hf O O O O O Hf O O O O O Hf O Hf Hf O Hf O O O Hf O Hf O O O O O Hf O O O O O Ta Ta Ta O O O Ta Ta O O O Ta O Ta O O O O O O O O O O O Ta", "tags": "1010001100100101101101001010101101011000111101100110110100011001010110001221222122211212222212121222111211211122111121211121212211112222212111211111111111111111111111111111", "positions_angstrom": [[4.8, 10.209, 11.291], [5.356, 6.507, 6.036], [5.496, 1.686, 9.341], [4.18, 5.397, 5.875], [1.628, 4.806, 5.804], [1.114, 8.47, 7.97], [5.782, 0.296, 10.145], [2.997, 3.146, 12.28], [8.049, 5.33, 6.248], [6.78, 2.412, 8.701], [8.412, 1.5, 12.459], [6.089, 2.103, 6.184], [2.906, 4.525, 8.1], [10.41, 3.285, 12.226], [0.042, 10.028, 6.172], [6.69, 4.789, 10.817], [2.401, 5.258, 15.404], [6.75, 5.894, 5.443], [2.993, 5.585, 9.325], [5.574, 9.21, 12.316], [1.043, 8.726, 6.378], [5.398, 7.859, 10.018], [2.514, 9.02, 5.819], [9.442, 9.755, 8.504], [0.305, 1.91, 9.602], [4.476, 9.098, 7.722], [3.396, 9.647, 10.722], [7.927, 3.803, 6.756], [2.003, 9.815, 12.975], [8.487, 1.21, 6.953], [8.111, 5.484, 11.285], [0.245, 0.981, 11.004], [0.017, 8.71, 9.128], [8.288, 5.094, 12.903], [3.513, 2.834, 6.162], [9.598, 2.031, 11.541], [8.014, 1.437, 14.042], [0.571, 7.324, 5.718], [4.574, 1.642, 6.536], [4.758, 7.742, 8.556], [4.427, 2.508, 11.923], [9.285, 2.491, 9.985], [4.748, 2.679, 10.36], [4.42, 0.946, 12.289], [0.358, 5.767, 6.157], [1.493, 2.922, 9.924], [0.817, 9.169, 10.442], [5.62, 6.753, 7.619], [9.351, 6.058, 8.682], [1.661, 5.436, 10.236], [9.12, 5.157, 10.05], [4.083, 9.208, 6.142], [4.194, 5.39, 10.426], [1.417, 6.913, 13.087], [9.804, 0.37, 7.376], [9.647, 7.432, 9.44], [4.896, 7.964, 5.417], [0.142, 5.61, 7.778], [4.504, 1.344, 8.14], [7.523, 6.994, 11.355], [1.588, 5.334, 12.93], [0.369, 1.413, 8.08], [4.37, 0.25, 5.718], [6.314, 7.265, 15.661], [9.456, 5.36, 5.421], [2.19, 7.559, 11.826], [3.315, 7.041, 8.723], [2.046, 9.149, 11.488], [5.87, 9.582, 13.876], [8.207, 6.273, 7.568], [3.06, 4.377, 6.476], [7.349, 2.369, 7.165], [8.14, 5.364, 19.959], [9.82, 5.538, 24.023], [6.323, 8.345, 24.078], [7.95, 10.669, 19.989], [1.073, 9.496, 23.647], [9.822, 10.788, 24.024], [8.07, 4.246, 23.652], [1.002, 3.729, 18.67], [1.072, 8.026, 22.257], [1.07, 5.502, 22.065], [2.82, 5.538, 24.018], [10.224, 2.713, 16.81], [5.478, 5.89, 13.068], [2.822, 1.663, 22.548], [9.918, 9.848, 17.083], [8.074, 9.495, 23.652], [6.318, 3.096, 24.079], [6.321, 1.659, 22.554], [1.071, 4.246, 23.647], [8.069, 2.775, 22.265], [8.054, 3.919, 18.439], [2.822, 6.912, 22.549], [9.661, 2.724, 18.837], [4.58, 10.752, 22.066], [8.348, 9.003, 19.038], [2.822, 8.348, 24.074], [4.577, 5.503, 22.067], [4.572, 4.246, 23.649], [6.261, 4.199, 20.232], [2.94, 4.082, 20.131], [1.212, 10.406, 19.885], [8.072, 8.025, 22.263], [4.827, 6.666, 15.872], [9.774, 4.086, 20.315], [8.071, 5.499, 22.068], [3.041, 7.983, 18.462], [9.674, 7.859, 17.923], [2.854, 2.659, 18.687], [4.574, 8.027, 22.26], [9.819, 1.66, 22.551], [2.938, 9.369, 20.031], [1.602, 0.436, 15.362], [10.147, 4.921, 15.174], [6.428, 6.752, 20.448], [8.071, 10.75, 22.069], [6.315, 2.822, 18.807], [6.321, 5.536, 24.026], [9.85, 1.112, 20.284], [2.686, 3.328, 16.798], [7.954, 6.67, 18.451], [1.07, 10.752, 22.065], [0.972, 4.585, 16.709], [9.825, 8.348, 24.075], [4.578, 10.571, 19.905], [4.575, 9.496, 23.649], [1.069, 2.775, 22.258], [1.02, 5.418, 19.895], [6.315, 1.477, 20.419], [4.856, 6.802, 18.577], [4.782, 9.189, 18.401], [6.323, 6.91, 22.552], [4.572, 2.777, 22.259], [9.821, 6.911, 22.55], [6.322, 10.786, 24.028], [2.823, 10.789, 24.017], [2.756, 6.67, 20.353], [2.82, 3.098, 24.073], [6.294, 9.439, 20.262], [4.504, 5.336, 19.944], [2.755, 1.329, 20.373], [9.822, 3.098, 24.076], [4.619, 1.553, 18.508], [10.287, 7.137, 13.199], [0.871, 8.614, 18.91], [2.604, 9.363, 14.85], [5.659, 6.34, 11.24], [3.869, 5.075, 16.474], [6.596, 8.25, 14.41], [0.123, 5.998, 17.983], [9.298, 0.942, 14.893], [10.569, 0.846, 16.318], [9.194, 6.281, 14.508], [5.222, 4.101, 15.399], [6.787, 0.379, 14.14], [7.943, 1.446, 18.452], [1.532, 4.035, 11.541], [4.437, 9.721, 14.646], [6.4, 4.364, 14.002], [1.236, 1.104, 18.242], [2.647, 5.872, 17.878], [5.575, 3.203, 12.803], [7.577, 2.918, 14.53], [9.849, 6.64, 20.418], [7.266, 5.956, 15.192], [6.708, 8.139, 16.943], [4.739, 4.107, 18.164], [9.42, 7.456, 15.91], [2.625, 8.771, 16.663], [2.044, 7.611, 14.408], [6.428, 8.007, 18.877]]}, "run_times": ["melt and quench of 2 cells with the learned potential PET-MAD, 64 runs (172 atoms): 2,169 to 5,211 s each on 4 vCPUs (AMD EPYC, Intel Xeon).", "r²SCAN relaxation, 128 runs (172 atoms): 123 to 933 s each on 16 vCPUs (AMD EPYC, Intel Xeon).", "HSE06 single point, 4 runs (172 atoms): 501 to 856 s each on 16 vCPUs (AMD EPYC, Intel Xeon)."]}